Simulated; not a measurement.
{"formula": "Mg5Bi", "space_group": "Pmmn", "property": "optical response and colour of a metal", "method": {"name": "r²SCAN", "program": "dft", "known_error": "In our tests on 21 metals, its reflectance near 633 nm missed the measured one by 4 percentage points in the median, but by 19 to 28 in copper, TiN and AuAl₂, and in an earlier test by 38 in VN."}, "notes": ["The spectrum is that of independent particles, without local fields or spin–orbit coupling. The free electrons' damping isn't calculated, but taken as 0.1 eV. The transitions between bands are smeared by 0.1 eV, and their lifetimes, which would smooth peaks and dips, are left out.", "A reflectance is a flat surface's at normal incidence, and the colour is that of its mirror reflection in daylight. They and ε are means over polarisations. The film is free-standing and has that mean ε, and the sunlight is AM1.5G. The sphere is far smaller than the wavelength, and a value for a range is a mean over photon energy.", "The lowest plasmon is taken as the first energy at which ε₁ rises through zero with an ε₂ under 2, or under 5 if that zero is sharp. The strongest peak of energy loss can lie far higher. Over 8 eV ε₁ often grazes zero, so the plasmon can be many eV wide, and another zero could have counted. Its energy hasn't been tested against measurement."], "caution": "The crystal's structure or ground state is in some doubt; see the notes after the results.", "values": {"unscreened_plasma_energy_of_free_electrons_eV": 5.41, "least_unscreened_plasma_energy_over_polarisations_eV": 4.97, "polarisation_of_plasmon_and_onset": "along a", "lowest_plasmon_eV": 11.75, "interband_onset_eV": null, "reflectance_percent": {"450 nm": 76, "550 nm": 78, "633 nm": 78, "650 nm": 78}, "permittivity_at_633_nm": {"ε1": -23, "ε2": 21}, "interband_ε2": {"0.5 eV": 134, "0.75 eV": 101, "1 eV": 66, "1.25 eV": 44, "1.5 eV": 30, "2 eV": 20, "3 eV": 8.6, "5 eV": 1.8}, "plasmonic_quality_−ε1/ε2_at_633_nm": 1.1, "colour_CIELAB": {"L*": 91, "a*": 0, "b*": 1, "C*": 1}, "sunlight_absorbed_by_an_opaque_piece_percent": 20, "daylight_through_a_10_nm_film_percent": 19, "width_of_hyperbolic_range_eV": 0.0, "absorption_of_a_small_sphere_in_water_um2_per_um3": {"400 to 700 nm": 10, "700 to 1350 nm": 2.2}, "mean_interband_ε2_from_800_to_2500_nm": 71}, "structure": {"origin_choice": 2, "cell": {"a": 4.4, "b": 9.994, "c": 6.482}, "sites": [["Mg", "2a", 0.25, 0.25, 0.1268], ["Mg", "4e", 0.25, 0.5798, 0.1186], ["Mg", "4e", 0.25, 0.5815, 0.632], ["Bi", "2a", 0.25, 0.25, 0.6272]], "relaxed_in": "r²SCAN", "starting_structure": "a calculated one from the Alexandria database"}, "ground_state": {"method": "r²SCAN", "program": "dft", "energy_above_hull_meV_per_atom": 86, "magnetic_order": "none"}, "notes_on_the_results": {"notes": ["The free electrons' plasma energy is 5.41 eV (5.8 along a, 5.4 along b and 5.0 along c). The plasmon is given for light polarised along a, where the crystal conducts best. With the transitions between bands, the lowest plasmon lies at 11.75 eV, where that polarisation's ε₁ rises through zero and ε₂, with the free electrons' part, is 0.15.", "For light polarised along a, the ε₂ of the transitions between bands is already over 1 at 0.3 eV, the lowest energy that is looked at, so no onset is given. A clear window, in which it stays under 1 just above the plasmon, is looked for only where the plasmon lies under 5 eV.", "At 633 nm, depending on the polarisation, it reflects 74% along a, 82% along b and 78% along c, a contrast of 7 points by the unrounded values.", "The absorption of a small sphere of it in water has no strong, clear peak between 0.5 and 5 eV, but rises to 164 μm² per μm³ by 5 eV. The sphere's plasmon needs ε₁ near −3.5 and a small ε₂.", "The remaining notes are on the crystal's structure and ground state.", "The crystal's relaxation began in space group P2_1/m with 12 atoms in the primitive cell, and ended within 0.03 Å of the higher symmetry of space group Pmmn.", "Another structure of this formula, one from Alexandria in space group Cmmm, lies 10 meV per atom below the crystal."]}, "run_times": {"this_property": ["r²SCAN single point with independent-particle optics (12 atoms, 210 k-points, 80 empty bands, k·p interpolation between the k-points): 20 min on 16 vCPUs (Intel Xeon)."]}}